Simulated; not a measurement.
{"formula": "CaMn(SO4)2", "space_group": "C2/m", "property": "lattice thermal conductivity", "of": {"temperature_K": 300}, "method": {"name": "harmonic phonons by finite displacements in r²SCAN+U", "program": "Our DFT code for the forces and phonopy 4.13 for the interpolation, with our own scripts for the force constants and sums", "known_error": "In our tests of r²SCAN, 11 of 136 crystals with a measured structure had an imaginary mode, and in 7 crystals whose lowest mode was at 20i to 73i cm⁻¹, VASP's lay within 9 cm⁻¹ of it."}, "notes": ["Its magnetic state has less symmetry than its space group, as has any distortion that comes with it, which can split modes, and where it makes two kinds of one named point, the softer is listed.", "Wavevectors q are in the reciprocal axes of the conventional cell.", "The remaining notes are on the crystal's structure and ground state.", "In our tests on oxides of divalent Mn or Ni, the gap in r²SCAN with a U was mostly too narrow, by up to 1.8 eV.", "r²SCAN+U can choose the wrong magnetic order, or give one to a crystal that really has none."], "caution": "Some of these results are doubtful; see the notes after them.", "values": {"conductivity_W_per_m_K": null}, "structure": {"cell": {"a": 8.132, "b": 5.306, "c": 7.2, "beta": 91.75}, "sites": [["Ca", "2a", 0, 0, 0], ["Mn", "2c", 0, 0, 0.5], ["S", "4i", 0.362, 0, 0.7372], ["O", "4i", 0.2527, 0, 0.5727], ["O", "4i", 0.2753, 0, 0.9131], ["O", "8j", 0.0311, 0.2706, 0.2666]], "relaxed_in": "r²SCAN+U (U = 1.7 eV on Mn)", "starting_structure": "a calculated one, made by putting other elements into a structure from the Materials Project or the Crystallography Open Database and relaxing it with the learned potential PET-OMat"}, "ground_state": {"method": "r²SCAN+U", "program": "our DFT code", "energy_above_hull_meV_per_atom": 18, "magnetic_order": "antiferromagnetic"}, "notes_on_the_results": {"notes": ["No conductivity was calculated, since the Boltzmann equation needs every phonon to be real.", "There are imaginary modes at 3 of the 8 wavevectors that were calculated. The lowest calculated mode is 48i cm⁻¹ at q = (0, 0, 1/2). It has 69% of its kinetic energy on O and 31% on Ca. So the crystal would distort at 0 K, unless zero-point motion prevents it. Heat can make such a structure stable, which harmonic phonons can't show."]}, "run_times": {"this_property": ["Our DFT code, r²SCAN+U single point, 178 runs (spin-polarised): from 9 s (24 atoms, 48 k-points) to 34 s (48 atoms, 24 k-points) on 16 vCPUs (AMD EPYC), summing to 61 min.", "Our DFT code, PBEsol+U single point, 2 runs (24 atoms, spin-polarised): 10 s (45 k-points) and 15 s (160 k-points) on 16 vCPUs.", "Our DFT code, PBEsol+U relaxation (24 atoms, 45 k-points, spin-polarised, 6 steps): 9 s on 16 vCPUs (AMD EPYC).", "Our DFT code, PBEsol+U single point with band energies (24 atoms, 160 k-points, bands at 147 k-points, spin-polarised): 5 s on one H100 GPU.", "Our DFT code, PBEsol+U single point with band energies, 2 runs (24 atoms, 160 k-points, spin-polarised): 19 s (bands at 15 k-points) and 35 s (bands at 51 k-points) on 16 vCPUs.", "Our DFT code, PBEsol+U DFPT permittivity and Born charges with their ground state (24 atoms, 45 k-points, further k-points of its own for the field's response, spin-polarised): 62 s on 16 vCPUs (AMD EPYC).", "phonopy, phonon spectrum and thermal properties from given force constants (12 atoms): 5 s on 4 vCPUs (AMD EPYC).", "phonopy, phonon density of states from given force constants (12 atoms): 4 s on 4 vCPUs (AMD EPYC).", "Together these used 17 vCPU-hours and 5 s of an H100."]}}